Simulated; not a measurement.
{"formula": "BiIn2S4", "space_group": "P4/nnc", "property": "lattice thermal conductivity", "of": {"temperature_K": 600}, "method": {"name": "the phonons' Boltzmann equation with three-phonon, four-phonon and isotope scattering, and wave-like tunnelling between branches, on forces from r²SCAN+rVV10", "program": "The DFT code, phono3py 4.13 and FourPhonon 1.3, with our own scripts for the force constants", "known_error": "In our test of r²SCAN near 300 K on 7 crystals with such strongly damped phonons, it was typically a factor of 1.4 from the measured value, and mostly too low."}, "notes": ["The crystal is taken as perfectly ordered, and any mixing of its elements on one kind of site, as in a solid solution, would usually lower the conductivity, and greatly if their masses differ widely.", "The conductivity is a mean over directions, for the perfect lattice as it is at 0 K, whether or not that survives to this temperature.", "The force constants were fitted to the forces in 50 randomly displaced supercells, with Born charges found by perturbation theory with r²SCAN.", "The strongest bonds set the cubic forces' share, which says little of a loosely held atom.", "The carriers' medians are weighted by the heat that each mode carries, and that of the free path needn't be the product of the other two. These medians follow whichever modes still carry the heat, so more scattering can raise them.", "Branches are counted from the lowest at each wavevector.", "The phonons' mesh has 245 wavevectors, and a listed mode's share of the heat is that of all its equivalent wavevectors together. The modes nearest Γ also stand for the longer waves that the mesh misses, so their shares, and those of the lowest frequencies, depend on the mesh. The four-phonon rates are sampled at random, so the lifetime and share of a mode that is scattered mostly that way can be far off.", "Tunnelling between branches is in the conductivity, and is left out of the shares of the heat and of the medians.", "The grains' walls are taken to scatter every phonon. The values by axis within one grain have the bulk crystal's tunnelling.", "An element's sites are numbered in the order in which the structure lists them.", "Wavevectors q are in the reciprocal axes of the conventional cell.", "The vibrations are calculated without spin–orbit coupling, which can shift them with such heavy atoms.", "The remaining notes are on the crystal's structure and ground state.", "Without spin–orbit coupling, the gap in r²SCAN+rVV10 of a compound of Pb, Bi or Po can be far wider than the real one, as it is in PbTe and Bi₂Te₃.", "With spin–orbit coupling a gap in r²SCAN+rVV10 is usually too narrow, so it needn't be nearer the real one than the gap without."], "caution": "Some of these results are doubtful; see the notes after them.", "structure": {"origin_choice": 2, "cell": {"a": 7.565, "c": 13.199}, "sites": [["Bi", "4e", 0.25, 0.25, 0.1284], ["In", "4c", 0.25, 0.75, 0.75], ["In", "4d", 0.25, 0.75, 0], ["S", "16k", 0.0797, 0.5724, 0.6256]], "relaxed_in": "r²SCAN+rVV10", "starting_structure": "a guess, made by putting other elements into another crystal's structure, and relaxing or resizing it with learned potentials"}, "values": {"conductivity_W_per_m_K": 1.1, "conductivity_by_axis_W_per_m_K": {"a": 0.95, "b": 0.95, "c": 1.5}, "isotopically_pure_conductivity_W_per_m_K": 1.1, "conductivity_in_100_nm_grains_W_per_m_K": 0.94, "conductivity_by_axis_within_one_100_nm_grain_W_per_m_K": {"a": 0.78, "b": 0.78, "c": 1.3}, "frequency_below_which_heat_is_carried_in_100_nm_grains_cm-1": {"50%": 42, "90%": 110}, "percent_of_heat_by_the_lowest_three_branches_in_100_nm_grains": 43, "lattice_thermal_diffusivity_mm2_per_s": 0.75, "isochoric_heat_capacity_MJ_per_m3_K": 1.5, "heat_carriers": {"median_free_path_nm": 11, "median_speed_km_per_s": 1.6, "median_lifetime_ps": 7.4, "percent_of_heat_capacity_that_carries_half_the_heat": 1.3}, "frequency_below_which_heat_is_carried_cm-1": {"50%": 28, "90%": 98}, "percent_of_heat_by_frequency_cm-1": {"0 to 20": 29, "20 to 40": 28, "40 to 60": 13, "60 to 80": 6, "80 to 100": 15, "100 to 120": 1, "120 to 140": 4, "over 140": 4}, "percent_of_heat_by_branch": {"1": 18, "2": 18, "3": 17, "4": 2, "5": 4, "6": 1, "7 to 84": 40}, "modes_that_carry_the_most_heat": [{"branch": 3, "at": "q = (1/7, 0, 0)", "equivalent_wavevectors": 4, "frequency_cm-1": 19, "speed_km_per_s": 2.8, "lifetime_ps": 32, "percent_of_heat": 5.1}, {"branch": 2, "at": "q = (1/7, 0, 1/5)", "equivalent_wavevectors": 8, "frequency_cm-1": 18, "speed_km_per_s": 2.0, "lifetime_ps": 35, "percent_of_heat": 4.6}, {"branch": 3, "at": "q = (0, 0, 1/5)", "equivalent_wavevectors": 2, "frequency_cm-1": 21, "speed_km_per_s": 3.7, "lifetime_ps": 33, "percent_of_heat": 3.4}, {"branch": 1, "at": "q = (1/7, 1/7, 1/5)", "equivalent_wavevectors": 8, "frequency_cm-1": 20, "speed_km_per_s": 1.9, "lifetime_ps": 28, "percent_of_heat": 3.0}, {"branch": 1, "at": "q = (1/7, 0, 0)", "equivalent_wavevectors": 4, "frequency_cm-1": 8, "speed_km_per_s": 1.3, "lifetime_ps": 71, "percent_of_heat": 2.4}, {"branch": 3, "at": "q = (1/7, 0, 2/5)", "equivalent_wavevectors": 8, "frequency_cm-1": 22, "speed_km_per_s": 2.1, "lifetime_ps": 18, "percent_of_heat": 2.0}, {"branch": 3, "at": "q = (1/7, 1/7, 0)", "equivalent_wavevectors": 4, "frequency_cm-1": 23, "speed_km_per_s": 2.4, "lifetime_ps": 19, "percent_of_heat": 1.8}, {"branch": 2, "at": "q = (1/7, 1/7, 1/5)", "equivalent_wavevectors": 8, "frequency_cm-1": 20, "speed_km_per_s": 1.8, "lifetime_ps": 19, "percent_of_heat": 1.7}], "heat_capacity_weighted_anharmonic_linewidth_percent_of_frequency": 7.3, "cubic_forces_at_classical_thermal_displacements_percent_of_harmonic": 27, "four_phonon_percent_of_heat_carrying_phonons_scattering": 19, "tunnelling_percent_of_conductivity": 21}, "ground_state": {"method": "r²SCAN+rVV10", "program": "dft", "energy_above_hull_meV_per_atom": 41, "magnetic_order": "none"}, "notes_on_the_results": {"notes": ["The conductivity would be 22% higher without four-phonon scattering, and unchanged in the relaxation-time approximation.", "Our own correction for the longest sound waves, which phono3py's mesh samples poorly, gives 9% of the conductivity.", "Tunnelling isn't calculated again for the mean values without four-phonon scattering, with one isotope of each element and in grains, but is held at 0.23 W/(m K).", "By the fitted force constants, the lowest optical mode at Γ is 26 cm⁻¹, moving the atoms mostly perpendicular to c, with 46% of its kinetic energy on Bi, 37% on In (32% on In1) and 17% on S; and the lowest mode of the waves that double the cell, at Z, is 16 cm⁻¹, moving the atoms mostly perpendicular to c, with 40% of its kinetic energy on Bi, 40% on In (23% on In1 and 16% on In2) and 20% on S. Under 40 cm⁻¹ the fit can be off by tens of cm⁻¹, and can hide a weak instability.", "At 600 K its phonons are strongly damped. Heat then also shifts their frequencies, which is left out, and can change the value by a third or more.", "A separate calculation of its harmonic spectrum, by frozen waves, found no imaginary mode at its own wavevectors."]}, "run_times": {"this_property": ["Drawing of randomly displaced supercells: 2 s on 4 vCPUs (AMD EPYC).", "r²SCAN+rVV10 single point, 54 runs: from 16 s (84 atoms, 4 k-points) to 93 s (140 atoms, 2×2×2 k-mesh) on 16 vCPUs, summing to 33 min.", "r²SCAN DFPT permittivity and Born charges with their ground state (28 atoms, 18 k-points, further k-points of its own for the field's response): 45 s on 16 vCPUs (AMD EPYC).", "phono3py and FourPhonon, phonon Boltzmann transport with three-phonon scattering and randomly sampled four-phonon processes, after a fit of force constants to given forces (28 atoms, 245 three-phonon q-points): 4.6 min on 16 vCPUs (AMD EPYC).", "Together these used 10 vCPU-hours."]}}